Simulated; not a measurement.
{"material": "amorphous SiO₂/largely crystalline HfO₂ with an oxide layer of 50% Dy and 50% Pr", "family": "dipole layers between amorphous silica and largely crystalline hafnia", "design": {"dopant": "Pr", "codopant": "Dy", "share": 50}, "added_cations_1e14_per_cm2": {"Dy": 3.63, "Pr": 3.63}, "method": "Learned potentials made this structure. NEP89 quenched the two films, and PET-MAD relaxed them, and then, with every mass set to 25 u, melted the middle of the stack at 5000 K, held it at 3200 K for 4.5 ps, cooled it to 1400 K in 9 ps and then to 100 K, and relaxed it. r²SCAN in our DFT code at 500 eV (PAW, Γ point, dipole correction) then relaxed it for up to 12 steps, towards 0.12 eV/Å. Atoms tagged 0 stayed where the potentials put them, and those tagged 2 moved as one body. The undoped stacks' and crystalline oxides' values were calculated beforehand in our DFT code, with the same PAW files. A threshold shift is the vacuum step of a blank, which is the same stack with a layer of HfO₂, less this stack's. The learned potential is poor for open 4f shells, so it melted Y in place of Dy, and only the DFT relaxation tells the two apart. There Dy is trivalent, with its 4f electrons held in the core, so their levels are left out of the gap. The learned potential is poor for open 4f shells, so it melted La in place of Pr, and only the DFT relaxation tells the two apart. There Pr is trivalent, with its 4f electrons held in the core, so their levels are left out of the gap.", "check_against_measurements": "This method missed its check: for six elements, differences between mean shifts were 0.32 V off, where 0.25 was allowed and predicting no change gives 0.44. That supports a large change's direction, and not its size. The other quantities are unchecked. Measured with Dy alone, in other stacks: about −0.25 V from a 1 nm cap, of which an unknown share reached the interface (Van Elshocht et al., Journal of Vacuum Science and Technology B 27, 209, 2009). No measured shift was compared for Pr.", "limits": "There is no silicon channel, gate metal or fixed charge, and the layer was put at the interface by hand. The potentials have no explicit long-range electrostatics. PET-MAD's energies favour large dipoles more than r²SCAN's do, so it probably exaggerates differences between layers. The slab's free faces can set its gap. The melt's height is fixed by an assumed volume for each oxide, which the added thickness mostly repeats.", "note": "This is one small glass. Its step scatters from glass to glass by 0.6 to 1.2 V, depending on the layer, so only the mean of many is a prediction. A state's shares are as our DFT code divides it among the atoms, and another division would give other shares.", "caution": "Some of these results are doubtful; see the notes after them.", "zero_of_the_shifts": "The blank only adds HfO₂ to HfO₂, which should shift nothing, yet its vacuum step lies 0.26 ± 0.05 V from that of the stack with no layer, for an unknown cause. So the zero of these shifts is unsure by about that much, and those from the blank were mostly more negative than the measured ones.", "threshold_shift_of_all_cells_V": {"mean": -0.549, "standard_error": 0.068, "cells": 128, "mean_from_the_stack_with_no_layer": -0.284}, "r2SCAN": {"vacuum_step_hafnia_less_silica_eV": -1.442, "slab_gap_eV": 4.361, "highest_filled_state_shares": {"O": 0.95, "Si": 0.02, "Hf": 0.01, "Pr": 0.02, "Dy": 0.01}, "lowest_empty_state_shares": {"O": 0.41, "Si": 0.0, "Hf": 0.54, "Pr": 0.05, "Dy": 0.0}, "threshold_shift_V": -0.102, "largest_force_left_eV_per_angstrom": 0.088, "dopants": {"Dy": {"effective_coordination_number": 5.91, "oxygen_bond_angstrom": 2.293, "share_of_its_oxygens_on_Si": 0.67, "share_of_its_oxygens_on_Hf": 0.43}, "Pr": {"effective_coordination_number": 5.27, "oxygen_bond_angstrom": 2.388, "share_of_its_oxygens_on_Si": 0.57, "share_of_its_oxygens_on_Hf": 0.48}}, "Si_O_Si_bridges": 40, "oxygens_on_one_Si": 17, "O_O_bonds": 0}, "structure_from_the_learned_potentials": {"cell_angstrom": [10.5, 10.5, 29.0], "elements": "O Si Si Si O O O Si O O O O O O O Si O O Si Si O O Si O O Si O O Si O Si O Si O Si O O O Si O O O O O Si Si O O O Si O O O O Si O O Si O O O O O Si O Si O Si Si Si O O O O O Hf O Hf O O Hf Hf Hf Hf Hf O O O Hf O O O O Hf O Hf O O O O O O O O O O O O O Hf O Hf Hf O Hf Hf O O O O Hf Hf O O O Hf O O Hf O Hf Hf Hf O O O Hf O O O O Hf O O O Pr O Pr O O Dy O Pr Dy Dy Pr O O O O O O O Dy", "tags": "11101010011010101100010010001110100001111110111101101010100001010011101011112111111121212122222122121222122212212221111121112221112222112212212111111111111111111111", "positions_angstrom": [[10.127, 9.426, 12.812], [5.971, 9.287, 10.223], [0.04, 7.897, 12.533], [6.634, 8.382, 7.312], [5.072, 7.42, 16.332], [3.826, 2.789, 8.627], [6.725, 8.477, 11.457], [9.465, 2.589, 8.08], [0.504, 2.255, 7.616], [6.897, 6.639, 13.508], [10.396, 7.753, 10.888], [0.215, 10.23, 7.573], [4.402, 8.937, 10.29], [9.564, 5.928, 5.892], [6.063, 0.369, 10.782], [0.152, 10.073, 5.938], [9.423, 9.79, 15.73], [8.014, 3.92, 10.534], [8.408, 1.641, 5.643], [4.251, 2.934, 7.087], [5.741, 6.997, 7.314], [8.281, 5.473, 15.326], [5.97, 5.375, 7.235], [7.142, 5.053, 6.171], [5.973, 5.556, 11.083], [5.689, 0.572, 5.905], [8.088, 7.968, 6.769], [10.138, 7.206, 8.203], [9.114, 2.871, 11.058], [2.13, 5.11, 12.179], [7.159, 5.203, 10.072], [8.391, 1.663, 7.278], [2.902, 2.317, 9.849], [6.766, 9.087, 8.754], [2.854, 0.858, 5.951], [1.548, 0.157, 5.279], [4.211, 0.313, 5.235], [1.765, 1.1, 9.726], [9.886, 6.695, 9.739], [8.443, 8.022, 20.215], [6.091, 2.618, 12.261], [4.657, 7.854, 13.14], [2.12, 3.654, 10.128], [4.683, 4.481, 6.788], [6.279, 8.086, 12.98], [9.914, 8.451, 16.496], [8.362, 4.368, 13.068], [9.446, 2.119, 9.633], [3.076, 2.492, 6.026], [8.324, 5.85, 13.747], [0.306, 5.41, 10.051], [6.43, 4.784, 8.671], [8.288, 6.39, 9.876], [9.149, 4.119, 7.683], [7.325, 3.066, 13.402], [2.651, 0.53, 7.561], [1.595, 7.748, 13.056], [9.586, 7.378, 6.669], [9.504, 0.503, 5.244], [8.792, 3.213, 5.244], [6.974, 1.133, 5.054], [3.857, 1.877, 11.097], [6.045, 9.573, 6.399], [5.252, 1.348, 11.783], [5.433, 1.809, 6.942], [8.686, 4.574, 6.189], [6.975, 9.197, 13.979], [4.043, 0.564, 14.739], [1.137, 4.484, 11.106], [1.196, 0.878, 8.195], [8.469, 1.946, 12.241], [10.424, 8.464, 5.772], [8.417, 2.797, 20.342], [5.233, 0.18, 15.785], [10.058, 2.907, 18.288], [8.308, 6.816, 18.567], [10.119, 1.395, 22.13], [3.124, 4.104, 19.797], [2.846, 0.356, 18.191], [7.027, 0.176, 18.013], [2.984, 3.992, 16.128], [10.103, 4.278, 19.815], [10.153, 9.485, 19.898], [6.581, 9.528, 19.857], [6.619, 5.174, 23.519], [3.725, 5.411, 14.837], [4.87, 9.126, 23.884], [4.704, 5.374, 19.669], [4.87, 7.758, 22.413], [1.346, 2.81, 20.313], [3.114, 3.923, 21.933], [6.618, 6.641, 22.124], [10.122, 3.923, 21.936], [10.118, 5.172, 23.522], [3.117, 1.394, 22.128], [8.431, 1.499, 18.786], [4.866, 3.876, 23.884], [1.371, 9.122, 23.885], [3.079, 8.121, 18.304], [10.118, 6.642, 22.129], [2.672, 3.028, 18.106], [1.371, 3.876, 23.896], [1.368, 1.065, 23.946], [8.368, 1.069, 23.944], [4.859, 2.897, 20.174], [8.365, 6.32, 23.943], [6.626, 3.921, 21.936], [4.87, 1.067, 23.938], [4.907, 0.08, 19.781], [4.869, 2.508, 22.412], [6.626, 9.171, 21.93], [1.327, 1.512, 18.734], [1.368, 7.757, 22.41], [1.368, 6.319, 23.943], [8.369, 7.759, 22.411], [1.334, 6.851, 18.385], [7.045, 2.897, 18.203], [8.309, 5.285, 19.992], [0.846, 7.686, 16.182], [4.843, 8.058, 20.24], [10.119, 10.419, 23.516], [3.144, 9.534, 19.786], [1.374, 0.102, 20.23], [6.135, 3.97, 14.172], [3.12, 6.643, 22.128], [6.621, 10.422, 23.515], [10.121, 9.172, 21.929], [8.358, 0.08, 20.23], [6.555, 4.169, 19.689], [6.542, 8.155, 18.374], [1.368, 2.51, 22.42], [8.371, 2.512, 22.417], [3.118, 10.419, 23.515], [8.374, 3.877, 23.894], [10.164, 8.346, 18.186], [1.448, 5.332, 19.812], [3.118, 5.171, 23.52], [6.622, 1.393, 22.125], [2.821, 5.759, 17.453], [4.87, 6.319, 23.946], [8.372, 9.126, 23.886], [4.795, 6.977, 18.418], [3.118, 9.171, 21.928], [1.276, 8.016, 20.184], [3.048, 9.775, 14.558], [9.512, 3.671, 16.028], [0.014, 3.438, 11.669], [4.44, 4.91, 12.55], [8.472, 7.644, 16.61], [4.641, 0.571, 13.116], [8.695, 0.132, 13.747], [7.989, 2.155, 14.641], [3.022, 9.28, 12.054], [2.945, 7.563, 15.156], [6.709, 9.114, 16.298], [4.91, 1.632, 17.734], [1.064, 3.826, 15.656], [9.556, 6.777, 13.255], [4.868, 3.842, 16.895], [10.039, 5.697, 18.168], [3.468, 1.998, 15.27], [10.14, 0.428, 18.36], [6.659, 5.665, 18.074], [5.986, 5.318, 15.826]]}, "structure_after_r2SCAN": {"cell_angstrom": [10.5, 10.5, 29.0], "elements": "O Si Si Si O O O Si O O O O O O O Si O O Si Si O O Si O O Si O O Si O Si O Si O Si O O O Si O O O O O Si Si O O O Si O O O O Si O O Si O O O O O Si O Si O Si Si Si O O O O O Hf O Hf O O Hf Hf Hf Hf Hf O O O Hf O O O O Hf O Hf O O O O O O O O O O O O O Hf O Hf Hf O Hf Hf O O O O Hf Hf O O O Hf O O Hf O Hf Hf Hf O O O Hf O O O O Hf O O O Pr O Pr O O Dy O Pr Dy Dy Pr O O O O O O O Dy", "tags": "11101010011010101100010010001110100001111110111101101010100001010011101011112111111121212122222122121222122212212221111121112221112222112212212111111111111111111111", "positions_angstrom": [[10.103, 9.629, 12.639], [5.881, 9.442, 10.127], [-0.04, 8.082, 12.412], [6.634, 8.382, 7.312], [4.895, 7.848, 16.05], [3.826, 2.789, 8.627], [6.606, 8.639, 11.361], [9.465, 2.589, 8.08], [0.504, 2.255, 7.616], [6.732, 6.885, 13.427], [10.309, 7.9, 10.784], [0.215, 10.23, 7.573], [4.303, 9.185, 10.152], [9.564, 5.928, 5.892], [5.994, 0.56, 10.644], [0.152, 10.073, 5.938], [9.31, 10.259, 15.463], [8.028, 4.083, 10.519], [8.408, 1.641, 5.643], [4.251, 2.934, 7.087], [5.741, 6.997, 7.314], [8.129, 5.798, 15.246], [5.97, 5.375, 7.235], [7.142, 5.053, 6.171], [5.917, 5.667, 11.049], [5.689, 0.572, 5.905], [8.088, 7.968, 6.769], [10.138, 7.206, 8.203], [9.074, 2.987, 11.007], [2.097, 5.108, 12.066], [7.105, 5.315, 10.055], [8.391, 1.663, 7.278], [2.812, 2.424, 9.8], [6.766, 9.087, 8.754], [2.854, 0.858, 5.951], [1.548, 0.157, 5.279], [4.211, 0.313, 5.235], [1.767, 1.112, 9.734], [9.789, 6.781, 9.723], [8.228, 8.565, 19.874], [6.017, 2.797, 12.164], [4.498, 8.23, 13.048], [1.911, 3.71, 9.924], [4.683, 4.481, 6.788], [6.109, 8.328, 12.876], [9.717, 8.888, 16.185], [8.284, 4.581, 13.067], [9.404, 2.164, 9.635], [3.076, 2.492, 6.026], [8.176, 6.119, 13.657], [0.142, 5.482, 10.112], [6.43, 4.784, 8.671], [8.184, 6.532, 9.817], [9.149, 4.119, 7.683], [7.221, 3.259, 13.319], [2.651, 0.53, 7.561], [1.51, 7.888, 12.906], [9.586, 7.378, 6.669], [9.504, 0.503, 5.244], [8.792, 3.213, 5.244], [6.974, 1.133, 5.054], [3.782, 2.188, 11.089], [6.045, 9.573, 6.399], [5.186, 1.521, 11.657], [5.433, 1.809, 6.942], [8.686, 4.574, 6.189], [6.851, 9.472, 13.801], [3.789, 0.896, 14.495], [1.052, 4.525, 11.042], [1.196, 0.878, 8.195], [8.352, 2.124, 12.168], [10.424, 8.464, 5.772], [8.18, 3.339, 19.986], [4.904, 0.507, 15.608], [9.82, 3.43, 17.932], [8.089, 7.316, 18.258], [9.88, 1.964, 21.776], [2.904, 4.579, 19.462], [2.594, 0.855, 17.836], [6.786, 0.693, 17.693], [2.766, 4.43, 15.803], [9.889, 4.813, 19.452], [9.92, 10.016, 19.549], [6.344, 10.079, 19.515], [6.38, 5.743, 23.164], [3.685, 5.732, 14.51], [4.631, 9.695, 23.529], [4.419, 5.896, 19.316], [4.631, 8.327, 22.059], [1.096, 3.342, 19.959], [2.875, 4.493, 21.579], [6.38, 7.211, 21.77], [9.883, 4.492, 21.582], [9.879, 5.742, 23.167], [2.878, 1.964, 21.773], [8.188, 2.016, 18.457], [4.627, 4.446, 23.529], [1.132, 9.692, 23.53], [2.868, 8.602, 17.957], [9.879, 7.212, 21.774], [2.42, 3.522, 17.764], [1.132, 4.445, 23.541], [1.129, 1.634, 23.591], [8.13, 1.638, 23.59], [4.642, 3.41, 19.83], [8.126, 6.89, 23.588], [6.387, 4.49, 21.581], [4.631, 1.636, 23.583], [4.658, 0.611, 19.423], [4.63, 3.077, 22.058], [6.387, 9.74, 21.576], [1.083, 2.019, 18.382], [1.129, 8.326, 22.056], [1.128, 6.888, 23.588], [8.13, 8.329, 22.056], [1.113, 7.368, 18.001], [6.826, 3.416, 17.841], [8.072, 5.803, 19.664], [0.619, 8.094, 15.886], [4.613, 8.609, 19.905], [9.88, 10.989, 23.162], [2.89, 10.049, 19.421], [1.134, 0.645, 19.884], [6.042, 4.153, 14.092], [2.881, 7.212, 21.774], [6.382, 10.992, 23.16], [9.882, 9.741, 21.575], [8.121, 0.624, 19.907], [6.318, 4.68, 19.321], [6.336, 8.66, 18.078], [1.129, 3.079, 22.065], [8.132, 3.081, 22.063], [2.879, 10.988, 23.16], [8.135, 4.446, 23.54], [9.952, 8.853, 17.861], [1.283, 5.848, 19.405], [2.879, 5.741, 23.165], [6.383, 1.963, 21.771], [2.494, 6.31, 16.878], [4.631, 6.889, 23.591], [8.133, 9.695, 23.532], [4.604, 7.503, 18.112], [2.879, 9.74, 21.574], [1.062, 8.569, 19.835], [2.742, 10.169, 14.286], [9.323, 3.909, 15.655], [-0.023, 3.466, 11.668], [4.357, 4.803, 12.415], [8.265, 8.113, 16.286], [4.547, 0.752, 12.954], [8.6, 0.323, 13.494], [7.859, 2.32, 14.537], [2.852, 9.528, 11.899], [2.798, 7.838, 14.923], [6.478, 9.569, 16.03], [4.686, 2.098, 17.405], [0.911, 4.129, 15.261], [9.41, 7.027, 13.141], [4.6, 4.344, 16.723], [9.819, 6.234, 17.899], [3.336, 2.415, 14.908], [9.888, 0.947, 18.015], [6.413, 6.183, 17.792], [5.804, 5.711, 15.597]]}, "notes_on_the_results": {"known_limit": "Where our DFT code holds a lanthanide's 4f shell in the core, it uses pslibrary's PAW files with an added f projector. That projector was set by agreement with VASP, so a repeat in VASP isn't wholly independent. "}, "run_times": ["melt and quench of 2 cells with the learned potential PET-MAD, 64 runs (164 atoms): 3,172 to 6,674 s each on 4 vCPUs (AMD EPYC, Intel Xeon).", "r²SCAN relaxation in our DFT code, 128 runs (164 atoms): 151 to 1,107 s each on 16 vCPUs (AMD EPYC, Intel Xeon).", "HSE06 single point in our DFT code, 4 runs (164 atoms): 592 to 872 s each on 16 vCPUs (AMD EPYC, Intel Xeon)."]}